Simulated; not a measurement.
{"formula": "La6YS8", "space_group": "Fm-3m", "property": "orbital make-up of the electronic states", "method": {"name": "r²SCAN+rVV10, with Löwdin's projections of the states", "program": "our DFT code", "known_error": "In our tests on 61 crystals, our DFT code and VASP agreed within 0.05 eV on a centre and 1 point on a share nine times in ten, but another choice of orbitals often changes a share by 10 to 60% of itself, and typically moves a centre by 0.1 eV, or by 0.3 for an early metal's d and 0.7 for a metal's p."}, "notes": ["Our DFT code projects the states on free atoms' orbitals, made orthogonal by Löwdin's method, and our own script averages over energy, so counts and shares are approximate.", "A shell's centre is the mean energy of the middle 80% of its filled states, over all its element's atoms, and its marks are the means around their 10% and 90% points. Its count includes its share of the bonds, so a formally empty shell has one too.", "Energies are from the Fermi level, and states are counted down to −12 eV, or −17 for La 5d, Y 4d and S 3p. A shell may have gaps between its marks, so its centre is a mean and needn't be a level. Weight in a distant band can pull a mark far out, and the centre too.", "Densities of states are of both spins, and are converged to about 5%, except beside narrow peaks and in dips. Those at the Fermi level are averaged over about 0.1 eV, so beside a steep edge they take in its tail.", "The rest of the states lies in shells that aren't named, such as most elements' outer s, or in no orbital, as between the atoms. Most metals' empty p shells aren't projected on, so their neighbours' counts and shares take in part of that weight.", "The d shells of La and Y are wide enough to take in part of the neighbours' states, so their weight in the filled states and at the Fermi level can be too high.", "The f shell of La is empty in the free atom, so its count is mixed in from other states, and its weight in the filled states and at the Fermi level depends much on the projection."], "structure": {"cell": {"a": 11.664}, "sites": [["La", "24d", 0, 0.25, 0.25], ["Y", "4a", 0, 0, 0], ["S", "8c", 0.25, 0.25, 0.25], ["S", "24e", 0.238, 0, 0]], "relaxed_in": "r²SCAN+rVV10", "starting_structure": "a calculated one from the Alexandria database"}, "values": {"filled_shells": {"La 5d": {"electrons_per_atom": 2.0, "centre_eV": null, "lower_mark_eV": null, "upper_mark_eV": -0.4}, "La 4f": {"electrons_per_atom": 0.2, "centre_eV": -2.88, "lower_mark_eV": -4.9, "upper_mark_eV": -0.2}, "Y 4d": {"electrons_per_atom": 1.8, "centre_eV": null, "lower_mark_eV": null, "upper_mark_eV": -1.2}, "S 3p": {"electrons_per_atom": 4.6, "centre_eV": -4.45, "lower_mark_eV": -5.4, "upper_mark_eV": -3.6}}, "states_at_the_fermi_level_per_eV_per_atom": 0.4, "mean_states_per_eV_per_atom_in_ranges_from_the_fermi_level": {"−1.5 to 0 eV": 0.22, "−0.3 to 0 eV": 0.33, "0 to 0.3 eV": 0.49, "0 to 1.5 eV": 0.81}, "shares_at_the_fermi_level_percent": {"La 5d": 62, "La 4f": 15, "Y 4d": 10, "S 3p": 7, "the rest": 6}, "states_at_the_fermi_level_per_eV_per_atom_of_its_element": {"La 5d": 0.63, "La 4f": 0.15, "Y 4d": 0.63, "S 3p": 0.05}}, "ground_state": {"method": "r²SCAN+rVV10", "program": "our DFT code", "energy_above_hull_meV_per_atom": 34, "magnetic_order": "none"}, "notes_on_the_results": {"notes": ["Part of La 5d lies far down, among the s bands, which pull its lower mark down to −10.5 eV, and can pull its centre too, which comes out at −3.82 eV, so neither is given as a value.", "Part of Y 4d lies far down, among the s bands, which pull its lower mark down to −11.6 eV, and can pull its centre too, which comes out at −4.70 eV, so neither is given as a value.", "Within 1.5 eV of the Fermi level the density of states, per eV and atom and averaged over about 0.1 eV, is highest (2.10) at the upper end of that range. Unaveraged, it is under 0.002, as in a gap or a very light band, from about −3.27 to −1.47 eV."]}, "run_times": {"this_property": ["Our DFT code, r²SCAN+rVV10 single point with density of states (15 atoms, 6×6×6 k-mesh, 10×10×10 k-mesh for the density of states): 21 s on 16 vCPUs (AMD EPYC)."]}}